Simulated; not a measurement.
{"material": "amorphous Si₅₁Al₄₉ oxynitride with 6% N", "family": "silicate glasses and oxynitrides", "design": {"base": "Si", "second": "Al", "second_percent": 49, "third": null, "third_percent": 0, "fourth": null, "fourth_percent": 0, "nitrogen": 6}, "nominal_atomic_percent": {"Al": 18.12, "N": 3.78, "O": 59.24, "Si": 18.86}, "method": "One cell of this glass, which learned potentials quenched from the melt and DFT then relaxed. One cell's values scatter about the glass's. Springs kept the hot anions from pairing. So fast a quench leaves more disorder than a real glass has, and the composition may really crystallise or unmix. VASP then calculated the cells in r²SCAN+rVV10 at one k-point, without spin. A cell counts as relaxed if no force is over 0.15 eV/Å. A learned potential proposes how the ions follow a strain or a field, and directions in which it slides are pinned. That can leave one cell's modulus a fifth too high. The moduli are Voigt's averages, an upper bound. Neighbours are counted within 1.32 times the cation's usual distance to its three nearest anions, and their means are over the cations. The mean bond length averages each kind of bond's median. The formation energy is from the elements' crystals and molecules, whose runs had their own cutoff and k-meshes, with no correction. The electrons' responses are plain r²SCAN's. The spectrum is of independent electrons on a finer mesh, with the empty bands raised by HSE06's shift. Tauc's line is fitted where α is 30,000 to 200,000 per cm, and no gap is given where it ends well below the cells' lowest transitions. The index is at 633 nm, from ε∞ in a finite field, with that spectrum's dispersion.", "check_against_measurements": {"summary": "Against measurements on dense films and bulk glasses of oxides and oxynitrides, this method's mean error, and its root-mean-square error in a change, were: density 1% low and 5% (45 cases); Young's modulus 18% low and 21% (29 cases); index 1% high and 3% (34 cases); dielectric constant κ 3% low and 37% (76 cases); Tauc gap 13% low and 23% (31 cases, and 1 with no value). Over amorphous materials of all sorts, they were 1% high and 2% for 50 bond lengths, and 1% high and 13% for 53 coordination numbers. No formation energy or thermal conductivity was compared.", "properties": {"density": {"bar": "met", "least_change_taken_as_resolved": "12%"}, "Young's modulus": {"bar": "missed, with an error in a change of 21% (23% among films), against a bar of 11% and 64% for predicting no change", "least_change_taken_as_resolved": "26%"}, "refractive index": {"bar": "missed, with an error in a change of 4.1% among films, against a bar of 3.5% and 19% for predicting no change", "least_change_taken_as_resolved": "7%"}, "dielectric constant κ": {"bar": "missed, with an error in a change of 37% (45% among films), against a bar of 15% and 90% for predicting no change", "least_change_taken_as_resolved": "45%"}, "Tauc gap": {"bar": "missed, with an error in a change of 23%, against a bar of 9% and 39% for predicting no change", "least_change_taken_as_resolved": "26%"}, "mean bond length": {"bar": "missed, with an error in a change of 2.7% among films, against a bar of 2% and 22% for predicting no change", "least_change_taken_as_resolved": "4%"}, "mean coordination number": {"bar": "missed, with an error in a change of 13% (15% among films), against a bar of 10% and 69% for predicting no change", "least_change_taken_as_resolved": "17%"}}}, "atoms_in_the_cell": {"Al": 18, "N": 4, "O": 59, "Si": 19}, "density_g_per_cm3": 2.635, "youngs_modulus_gpa": 95.476, "mean_coordination": 4.162, "mean_bond_length_angstrom": 1.726, "formation_energy_ev_per_atom": -2.891, "static_dielectric_constant": 5.754, "refractive_index": 1.585, "tauc_gap_ev": 6.163, "bulk_modulus_gpa": 71.867, "shear_modulus_gpa": 37.337, "electronic_dielectric_constant": 2.477, "hse06_gap_between_levels_at_gamma_ev": 5.535, "failures": [], "structure_from_the_learned_potential": {"cubic_cell_side_angstrom": 10.874, "positions_angstrom": {"Al": [[1.28, 7.837, 8.888], [7.764, 2.293, 1.271], [7.372, 0.711, 5.955], [9.838, 3.939, 10.581], [2.649, 7.953, 6.683], [7.221, 8.408, 5.102], [9.862, 2.288, 3.664], [4.824, 9.783, 5.316], [10.649, 9.145, 6.021], [0.291, 6.356, 5.94], [2.108, 0.765, 1.043], [3.706, 6.199, 8.733], [2.875, 4.655, 6.356], [4.944, 0.7, 7.752], [4.575, 9.072, 8.942], [4.584, 1.04, 2.806], [1.463, 4.806, 10.295], [2.476, 9.854, 3.81]], "N": [[3.174, 8.649, 5.09], [0.804, 7.828, 6.993], [9.986, 0.802, 2.487], [3.477, 8.798, 2.46]], "O": [[2.453, 3.71, 0.266], [9.317, 2.357, 0.367], [2.717, 3.989, 3.016], [2.881, 8.536, 8.42], [6.785, 7.161, 6.326], [10.438, 3.876, 3.053], [8.588, 7.925, 10.814], [6.039, 3.501, 7.975], [4.614, 8.588, 10.677], [0.272, 1.962, 4.869], [4.127, 4.602, 9.238], [5.64, 2.303, 3.25], [10.311, 2.44, 7.356], [3.238, 6.255, 7.022], [9.443, 9.328, 8.737], [8.097, 2.669, 3.031], [5.3, 10.812, 9.403], [3.946, 2.04, 8.179], [8.786, 5.221, 10.528], [8.837, 1.411, 5.292], [6.541, 4.85, 3.017], [6.601, 6.267, 0.647], [9.58, 6.324, 2.393], [7.819, 0.332, 7.592], [4.609, 4.532, 1.335], [6.93, 8.906, 8.243], [0.742, 1.425, 0.292], [10.448, 5.076, 6.84], [2.062, 6.275, 9.522], [3.749, 6.291, 3.634], [5.1, 2.293, 10.4], [3.344, 1.901, 1.795], [1.219, 6.065, 2.664], [4.595, 9.995, 7.12], [2.782, 10.322, 0.192], [0.164, 4.021, 9.267], [5.795, 1.536, 6.355], [1.812, 3.771, 7.359], [7.119, 0.902, 0.48], [9.71, 10.424, 0.143], [8.779, 9.024, 6.266], [10.413, 7.384, 4.72], [1.75, 5.39, 5.107], [1.563, 10.764, 2.513], [5.513, 8.297, 4.302], [7.43, 6.436, 8.906], [6.611, 10.171, 5.254], [8.122, 8.092, 3.686], [3.96, 0.091, 4.144], [6.972, 3.684, 0.743], [10.318, 8.898, 2.485], [4.319, 3.844, 5.896], [5.07, 7.331, 8.473], [4.96, 10.872, 1.284], [0.305, 8.285, 10.222], [6.86, 3.562, 5.301], [0.64, 9.861, 4.481], [0.175, 4.821, 0.702], [10.679, 10.791, 6.702]], "Si": [[5.644, 0.788, 10.779], [3.338, 3.575, 1.568], [6.61, 7.339, 7.885], [2.376, 5.453, 3.585], [4.05, 7.874, 3.765], [0.018, 10.332, 3.008], [8.28, 9.683, 7.719], [9.731, 8.97, 10.286], [10.745, 5.215, 2.264], [10.328, 1.363, 6.126], [10.173, 0.951, 0.787], [0.233, 3.82, 7.596], [4.765, 3.156, 9.019], [7.862, 6.496, 10.48], [3.89, 9.42, 0.952], [6.191, 4.894, 1.408], [5.696, 3.217, 6.4], [9.588, 7.666, 3.306], [6.757, 3.398, 3.691]]}}, "structure_relaxed_by_dft": {"cubic_cell_side_angstrom": 10.837, "positions_angstrom": {"Al": [[1.258, 7.806, 8.867], [7.735, 2.295, 1.273], [7.341, 0.711, 5.935], [9.788, 3.942, 10.547], [2.633, 7.919, 6.659], [7.199, 8.375, 5.072], [9.839, 2.289, 3.658], [4.794, 9.736, 5.3], [10.621, 9.11, 5.986], [0.271, 6.337, 5.916], [2.126, 0.759, 1.006], [3.683, 6.206, 8.706], [2.853, 4.632, 6.335], [4.879, 0.704, 7.727], [4.582, 9.033, 8.896], [4.577, 1.031, 2.807], [1.456, 4.764, 10.24], [2.479, 9.809, 3.783]], "N": [[3.16, 8.599, 5.06], [0.789, 7.8, 6.977], [9.967, 0.812, 2.473], [3.477, 8.74, 2.444]], "O": [[2.45, 3.666, 0.239], [9.286, 2.367, 0.374], [2.666, 3.946, 3.005], [2.879, 8.47, 8.412], [6.836, 7.102, 6.291], [10.404, 3.882, 3.065], [8.527, 7.94, 10.813], [6.036, 3.477, 7.974], [4.637, 8.536, 10.627], [0.284, 1.974, 4.866], [4.125, 4.615, 9.217], [5.636, 2.291, 3.258], [10.224, 2.429, 7.333], [3.211, 6.228, 6.995], [9.411, 9.27, 8.707], [8.086, 2.677, 3.02], [5.283, 10.779, 9.361], [3.902, 2.052, 8.17], [8.757, 5.24, 10.564], [8.81, 1.381, 5.248], [6.52, 4.853, 3.032], [6.547, 6.273, 0.669], [9.541, 6.311, 2.369], [7.826, 0.351, 7.566], [4.57, 4.531, 1.361], [6.903, 8.885, 8.183], [0.758, 1.416, 0.256], [10.369, 5.057, 6.797], [2.03, 6.242, 9.484], [3.744, 6.231, 3.637], [5.071, 2.287, 10.386], [3.35, 1.881, 1.784], [1.222, 6.065, 2.643], [4.549, 9.955, 7.101], [2.791, 10.264, 0.168], [0.13, 4.017, 9.226], [5.766, 1.529, 6.349], [1.777, 3.752, 7.326], [7.101, 0.901, 0.483], [9.669, 10.413, 0.128], [8.76, 9.007, 6.222], [10.379, 7.376, 4.692], [1.718, 5.369, 5.09], [1.582, 10.721, 2.477], [5.505, 8.234, 4.303], [7.427, 6.426, 8.896], [6.577, 10.125, 5.259], [8.105, 8.12, 3.644], [3.947, 0.088, 4.138], [6.93, 3.682, 0.754], [10.316, 8.866, 2.44], [4.315, 3.844, 5.884], [5.069, 7.297, 8.405], [4.951, 10.818, 1.288], [0.299, 8.252, 10.217], [6.867, 3.551, 5.31], [0.645, 9.831, 4.454], [0.19, 4.787, 0.698], [10.661, 10.748, 6.682]], "Si": [[5.623, 0.78, 10.747], [3.313, 3.549, 1.56], [6.614, 7.302, 7.844], [2.356, 5.419, 3.573], [4.043, 7.817, 3.75], [0.038, 10.303, 2.977], [8.266, 9.657, 7.68], [9.692, 8.949, 10.266], [10.712, 5.205, 2.249], [10.291, 1.353, 6.104], [10.151, 0.968, 0.774], [0.195, 3.804, 7.561], [4.743, 3.159, 9.009], [7.818, 6.503, 10.479], [3.898, 9.36, 0.94], [6.15, 4.893, 1.426], [5.687, 3.209, 6.394], [9.563, 7.66, 3.271], [6.75, 3.394, 3.697]]}}, "run_times": ["melt and quench on the learned potential PET-MAD-S 1.6 (with VASP's single points, to correct its pressure), 6 runs (100 to 103 atoms): 3,030 to 8,190 s each on 4 vCPUs (AMD EPYC, Intel Xeon).", "r²SCAN+rVV10 relaxation in VASP, 6 runs (100 to 103 atoms): 224 to 341 s each on 16 vCPUs (AMD EPYC, Intel Xeon).", "r²SCAN response to a field in VASP, 4 runs (100 to 103 atoms): 756 to 1,686 s each on 16 vCPUs (AMD EPYC, Intel Xeon).", "r²SCAN+rVV10 force constants in VASP, 4 runs (100 to 103 atoms): 463 to 597 s each on 16 vCPUs (AMD EPYC, Intel Xeon).", "r²SCAN+rVV10 elastic constants in VASP, 6 runs (100 to 103 atoms): 526 to 1,036 s each on 16 vCPUs (AMD EPYC, Intel Xeon).", "HSE06 levels in VASP, 4 runs (100 to 103 atoms): 112 to 149 s each on 16 vCPUs (AMD EPYC, Intel Xeon).", "r²SCAN optical spectrum in VASP, 4 runs (100 to 103 atoms): 409 to 705 s each on 16 vCPUs (AMD EPYC, Intel Xeon).", "r²SCAN response to a field in VASP (again, by damped steps, as the Born charges had missed their sum rule) (100 atoms): 1,540 s on 16 vCPUs (Intel Xeon)."]}